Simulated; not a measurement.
{"step": "SiH3SiH* → SiH3* + SiH*", "face": "NiSi₂(111)", "about": "Part of a network of reactions for the thermal atomic layer deposition of NiSi2 on itself. The slab was cut from the crystal at rev-vdW-DF2's lattice (a = 5.437 Å), and is 10.9 Å thick, with its lowest 50% of atoms held and Si outermost. In rev-vdW-DF2 it had the lowest surface energy of 18 endings of 9 low-index faces that aren't polar, each in its smallest cell, at chemical potentials midway between those of the film's equilibria with its two neighbouring solids. In rev-vdW-DF2's tests of this slab with Cl, CO and an adatom, a finer k-mesh than the energies' moved an energy of adsorption by up to 0.02 eV (2.5%), a wider cell (where the site was the same) by 0.009 eV (1.1%), and more held layers by 0.01 eV (1.2%), where the percentages are of those energies' mean size.", "method": "Plane-wave PAW DFT in our DFT code. rev-vdW-DF2 made the structures and vibrations, from starts that learned potentials proposed, and r²SCAN+rVV10, optB88-vdW and RPBE are single points on those structures. optB88-vdW is close kin to rev-vdW-DF2, so their agreement shows little, and RPBE has no dispersion, so it binds large fragments too weakly. A star marks what is adsorbed. Each fragment is alone in its cell on a clean face, where a film that grows is crowded and rough. Energies are electronic, with no zero-point energy unless they say so. The slab is Ni36Si72, with its lowest 54 atoms held, in a cell of 1.15 nm² by 27.5 Å, with a dipole correction. Its k-mesh is 2×2 shifted for structures and 3×3 shifted for energies, which are extrapolated from a Gaussian smearing of 0.2 eV. Each energy had a search for lower electronic states. rev-vdW-DF2's also tested for a magnet, and the other methods have spin only where it found one. Wavenumbers are with the slab held still, so by the reduced mass the stretch of a bond to one of its atoms is too low, by up to about half where that atom is much the lighter. Reactants and products are each at their lowest found, and apart, from runs that aren't among those timed here. Atoms count as bonded within 1.22 times the sum of their covalent radii plus 0.1 Å, and hollows of different stacking aren't told apart.", "search": "The learned potential PET-MAD began 18 scans and 40 guesses with the bonds half made, and refined the lowest, which it also tried at 24 other places. Another learned potential climbed from 32 copies of the lowest tops. DFT tried 3 of the lowest paths, and a lower one may exist. Moves between sites and conformers are taken to be faster than the step. One calculator jumped between all these structures, which is the likely cause of any warning on its trajectory's energy.", "known_errors": ["Against 15 barriers of small molecules on Ru, Rh, Ir and NiAl, derived from measurements (three are those of functionals that match molecular beams, one of them RPBE), the mean absolute error was 0.41 eV (46% of the mean size) in rev-vdW-DF2, 0.50 (55%) in r²SCAN+rVV10, 0.35 (39%) in optB88-vdW and 0.16 (18%) in RPBE. On average rev-vdW-DF2 put the 7 from the gas 0.56 eV (77%) too low, the 5 splittings on the surface 0.29 eV (31%) too low and the 3 recombinations 0.28 eV (22%) too high. In rev-vdW-DF2, 29 differences between them of over 0.2 eV (0.87 on average) were 58% off, and 86% had the right sign. So rev-vdW-DF2 missed our pass mark (0.2 eV and 25%, with differences under 50% off and 85% right in sign). RPBE met it. Trends between faces are barely tested. No measured case had a halogen, a precursor or a large ligand, or was on Mo or a silicide.", "A random 162 steps were searched again on PET-MAD alone, about three times as hard and from another seed. In rev-vdW-DF2 its top was over 0.1 eV lower (about 14% of a typical barrier) in 24, and that much higher in 11. Only 10 of the lower ones were converged saddles that lead to the products, and those were at most 0.5 eV lower.", "As a test of the program alone, VASP made r²SCAN+rVV10 single points on the same structures for 1099 steps of smaller fragments without spin. Its barriers differed from our DFT code's by a mean 0.004 eV (0.6% of their mean size), and by at most 0.03."], "outcome": "The top is a saddle that was converged on DFT's forces, with a negative curvature along its mode. DFT relaxations from its two sides gave the structures before and after it. Those could stop at 0.05 eV/Å, so either may be a shelf and no true minimum.", "top_above_the_reactants_eV": {"rev-vdW-DF2": 0.31, "r²SCAN+rVV10": 0.31, "optB88-vdW": 0.33, "RPBE": 0.33, "range": "0.02 eV, 6% of their mean size (0.02 eV without RPBE)"}, "reaction_energy_eV": {"rev-vdW-DF2": -0.28, "r²SCAN+rVV10": -0.32, "optB88-vdW": -0.3, "RPBE": -0.22, "range": "0.10 eV, 36% of their mean size (0.04 eV without RPBE)", "signs": "agree"}, "rates": {"about": "By transition-state theory, at kT/h over the highest in free energy of the top and the two sides, with no tunnelling, diffusion or count of equivalent paths. Where two fragments meet, a constant is per site, and is to be multiplied by both coverages. The adsorbate's atoms vibrate harmonically on a rigid slab, with imaginary modes and those under 50 cm⁻¹ raised to that, which understates the entropy of what is loosely bound.", "°C": [200, 300, 400], "forward": {"rev-vdW-DF2_zero_point_change_to_the_top_eV": -0.04, "rev-vdW-DF2_prefactor_over_the_top_at_300_°C_per_s": "3.8e+12", "log10_rate_constant_per_s": {"rev-vdW-DF2": [9.7, 10.2, 10.6], "r²SCAN+rVV10": [9.7, 10.2, 10.6], "optB88-vdW": [9.4, 10.0, 10.4], "RPBE": [9.4, 10.0, 10.4], "range": [0.3, 0.2, 0.2], "range_without_RPBE": [0.3, 0.2, 0.2]}}, "backward": {"rev-vdW-DF2_zero_point_change_to_the_top_eV": -0.01, "rev-vdW-DF2_prefactor_over_the_top_at_300_°C_per_s": "3.3e+12", "log10_rate_constant_per_s": {"rev-vdW-DF2": [6.4, 7.5, 8.3], "r²SCAN+rVV10": [6.0, 7.2, 8.0], "optB88-vdW": [5.9, 7.1, 7.9], "RPBE": [6.8, 7.8, 8.5], "range": [0.9, 0.7, 0.6], "range_without_RPBE": [0.5, 0.4, 0.4]}}}, "in_rev-vdW-DF2": {"apart": {"SiH3SiH*": "Si to 1 Ni and 2 Si", "SiH3*": "Si to 1 Si", "SiH*": "Si to 1 Ni and 2 Si"}, "along_the_path": {"before": {"eV_against_the_top_on_the_structures_mesh": -0.34, "parting_Si1–Si3_Å": 2.37, "bonded": "Si to 1 Ni and 2 Si"}, "top": {"eV_against_the_top_on_the_structures_mesh": 0.0, "parting_Si1–Si3_Å": 2.67, "bonded": "Si to 1 Ni and 2 Si; Si to 1 Si"}, "after": {"eV_against_the_top_on_the_structures_mesh": -0.66, "parting_Si1–Si3_Å": 4.25, "bonded": "Si to 1 Ni and 2 Si; Si to 1 Si"}}, "at_the_top": {"bonds_to_the_slab_Å": {"Si1–Si(s)": [2.39, 2.39], "Si1–Ni(s)": [2.48], "Si3–Si(s)": [2.55]}, "own_bonds_Å": {"Si1–H2": 1.5, "Si1–Si3": 2.67, "Si3–H4": 1.5, "Si3–H5": 1.5, "Si3–H6": 1.52}, "bader_charge_e": 0.12, "bader_charges_e": {"Si1": 0.72, "H2": -0.62, "Si3": 1.9, "H4": -0.63, "H5": -0.63, "H6": -0.62}, "work_function_eV": {"clean": 4.74, "with_it": 4.84}, "d_band_centre_of_the_bonded_atoms_when_clean_eV": -2.67, "largest_move_of_a_slab_atom_Å": 0.16, "wavenumbers_cm-1": "124i 12 69 125 200 258 283 400 465 543 582 799 912 936 1945 2076 2103 2104", "structure_Å": "Si1 0.00 0.00 1.49; H2 -0.86 -0.49 2.62; Si3 2.15 1.23 2.50; H4 2.17 2.68 2.86; H5 3.44 0.54 2.84; H6 1.25 0.67 3.60; Ni(s) -0.91 -0.52 -0.76; Si(s) 1.07 -1.61 0.09; Si(s) -0.86 1.73 0.09; Si(s) 2.83 1.64 0.08"}}, "run_times": ["a search for a fragment's poses with the learned potential PET-MAD (114 atoms): 357 s on 16 vCPUs (AMD EPYC).", "a search for a step's saddles with the learned potential PET-MAD (114 atoms): 1,680 s on 16 vCPUs (AMD EPYC).", "rev-vdW-DF2 search for a saddle and its ends in our DFT code, with the learned potential PET-MAD choosing the steps (114 atoms): 656 s on 16 vCPUs (AMD EPYC).", "rev-vdW-DF2 relaxation of a slab in our DFT code (108 atoms): 33 s on 16 vCPUs (AMD EPYC).", "rev-vdW-DF2 single point on a slab in our DFT code, with a search for lower electronic states, 3 runs (108 to 114 atoms): 26 to 426 s each on 16 vCPUs (AMD EPYC).", "r²SCAN+rVV10 single point on a slab in our DFT code, with a search for lower electronic states, 2 runs (108 to 114 atoms): 128 to 193 s each on 16 vCPUs (AMD EPYC).", "optB88-vdW single point on a slab in our DFT code, with a search for lower electronic states, 2 runs (108 to 114 atoms): 47 to 62 s each on 16 vCPUs (AMD EPYC).", "RPBE single point on a slab in our DFT code, with a search for lower electronic states, 2 runs (108 to 114 atoms): 36 to 45 s each on 16 vCPUs (AMD EPYC).", "searches for saddles and their ends with a learned potential, and not DFT (114 atoms): 23 s on one shared H100.", "rev-vdW-DF2 force constants of an adsorbate by finite differences in our DFT code (114 atoms): 632 s on 16 vCPUs (Intel Xeon)."]}